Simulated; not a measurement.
{"formula": "Sn5(BF4)F9", "space_group": "P2_1/c", "property": "point defect", "of": {"defect": "interstitial F"}, "method": {"name": "r²SCAN+rVV10 supercell at one k-point, searched from several starting structures in PBEsol, relaxed in VASP, given its energies by single points in our DFT code, corrected for its size, and set against HSE06's band edges", "program": "VASP 6.6.1 for the supercells' structures, with our DFT code for their energies, our DFT code for the band edges and the permittivity, and pydefect 0.10.1 for the correction", "known_error": "This sort of defect wasn't checked systematically, but donors' levels deeper than 0.1 eV were 0.4 eV from measured ones on average, and anion vacancies' 0.6 eV; formation energies were 0.5 eV off for Schottky and Frenkel pairs, nearly all in halides, and a like calculation of neutral oxygen vacancies was 0.8 eV off. All those tests but the oxygen vacancies' had VASP's energies for the supercells, and not our DFT code's. The cells weren't relaxed again in our DFT code, which would usually change the energies only slightly. A capture's relaxation and emission peak are more sensitive to that."}, "notes": ["Charges from +1 to −1 were calculated, in a supercell of 152 atoms whose images lie 13.8 Å apart. There, at one mean-value k-point, away from Γ, VASP relaxed nine defect structures with PBEsol, and then, with r²SCAN+rVV10, the best at each charge that the defect held. A relaxation stops, often at its first step in the second functional, once it is predicted to gain under 4 meV more in the first or 8 meV in the second, and that gain is counted. One that runs out of steps may have up to 50 meV left. The size correction (after Kumagai and Oba) uses a static permittivity of 10.8 to 17.4 by axis.", "The remaining notes are on the crystal's structure and ground state.", "The gap of a halide in r²SCAN+rVV10 is typically 25 to 35% too narrow, by our tests."], "caution": "The crystal's structure or ground state is in some doubt; see the notes after the results.", "values": {"host_band_gap_eV": 4.92, "stable_charges": [1, -1], "transition_levels": [{"charges": "+1/-1", "above_valence_band_eV": 1.92, "below_conduction_band_eV": 3.0}], "formation_energy_with_fermi_level_at_valence_band_top_eV": {"+1": -0.93, "0": 1.47, "-1": 2.91}, "formation_energy_with_fermi_level_in_mid_gap_eV": 0.45, "growth_for_these_energies": {"favours_the_defect": "most", "chemical_potentials_from_elements_at_0_K_eV": {"F": -3.38}, "in_equilibrium_with": ["solid SnF₂ from our own calculations", "solid Sn₃F₈ from the Materials Project"]}, "opposite_growth": {"chemical_potentials_from_elements_at_0_K_eV": {"F": -3.67}, "in_equilibrium_with": ["elemental Sn", "solid SnF₂ from our own calculations"], "adds_to_formation_energy_eV": 0.29}, "capture_of_a_carrier": {"charge_before": 0, "captures": "electron", "zero_phonon_line_eV": 3.48, "relaxation_energy_eV": 1.87, "mean_phonon_energy_meV": null, "huang_rhys_factor": null, "classical_barrier_to_nonradiative_capture_eV": null, "emission_peak_if_radiative_eV": 1.61, "emission_width_at_300_K_eV": 0.82}}, "structure": {"cell": {"a": 13.453, "b": 7.546, "c": 13.801, "beta": 119.36}, "sites": [["Sn", "4e", 0.0517, 0.109, 0.3423], ["Sn", "4e", 0.1251, 0.5961, 0.5054], ["Sn", "4e", 0.2348, 0.084, 0.6811], ["Sn", "4e", 0.2982, 0.6096, 0.8183], ["Sn", "4e", 0.3791, 0.16, 0.9984], ["B", "4e", 0.4237, 0.6989, 0.1328], ["F", "4e", 0.0132, 0.1396, 0.9541], ["F", "4e", 0.078, 0.0908, 0.6834], ["F", "4e", 0.1179, 0.0162, 0.5026], ["F", "4e", 0.1452, 0.6229, 0.8242], ["F", "4e", 0.1934, 0.0307, 0.1639], ["F", "4e", 0.2017, 0.6952, 0.176], ["F", "4e", 0.2266, 0.1545, 0.0014], ["F", "4e", 0.2713, 0.1677, 0.3666], ["F", "4e", 0.3038, 0.5249, 0.3711], ["F", "4e", 0.3645, 0.6373, 0.6088], ["F", "4e", 0.3555, 0.5749, 0.0509], ["F", "4e", 0.445, 0.6388, 0.2362], ["F", "4e", 0.4741, 0.2244, 0.3688]], "relaxed_in": "r²SCAN+rVV10", "starting_structure": "a calculated one from the Materials Project"}, "ground_state": {"method": "r²SCAN+rVV10", "program": "our DFT code", "energy_above_hull_meV_per_atom": 0, "magnetic_order": "none"}, "notes_on_the_results": {"notes": ["Aligned by the mean electrostatic potential, HSE06's valence-band top lies 0.38 eV below r²SCAN+rVV10's, and its conduction-band bottom 0.36 eV above r²SCAN+rVV10's, whose gap is 4.19 eV with the supercell's settings. These values leave out spin–orbit coupling, which narrows the ground state's gap by 0.03 eV. Unless it is said below, a deep level stays put while those edges move, so its depth changes by that edge's shift.", "The formation energies and levels are from single points in our DFT code with r²SCAN+rVV10, at the same k-point, on the structures that VASP relaxed: the perfect cell's and the defect's at charges of +1, 0 and −1. The elements' energies are our DFT code's too, as the chemical potentials are. The structures, the spins, the orbitals that decide which states count and the relaxation that follows a capture are VASP's. So are r²SCAN's own gap and band edges above, and the energy by which the perfect crystal traps a carrier, which therefore compares only roughly with the energies here.", "The level (+1/−1) takes more than one electron at once (negative U), and there the charge 0 lies 0.48 eV higher.", "At a charge of −1, it has 2 Sn at 2.16 to 2.26 Å and 1 F at 2.59 Å, and 2 F atoms have moved 0.7 to 0.8 Å off their sites. At a charge of +1, it has 1 Sn at 1.92 Å.", "From its element at 0 K, whatever else that would form, it costs 3.38 eV less.", "At a charge of 0 the defect can capture an electron from the conduction-band bottom, which frees 3.48 eV. The atoms then rearrange, by 34.5 amu^½ Å in mass-weighted distance, and give 1.87 eV to phonons, so the emission peaks at 1.61 eV. Of that relaxation, 0.40 eV is the correction for the cell's size, mostly for the ions' polarisation beyond it. The motion and its forces are only those within the cell. An atom moves by 1.5 Å or more, so that distance is too long if a like site lies nearer. By the forces that set off that motion, the phonons' mean energy is 47 meV, and so the Huang–Rhys factor is 39. That makes the band 0.70 eV wide at half its height in the cold, and 0.82 eV at 300 K. The two states' parabolas cross 0.35 eV up, which is the classical barrier to capture without light. Any error in HSE06's gap passes into these energies. This capture is at the level (0/−1), 1.44 eV above the valence-band top and 3.48 eV below the conduction-band bottom. That isn't among the levels above, since the state at a charge of 0 misses being stable by 0.48 eV where it comes nearest. In that state, with one unpaired electron and 54% of the atoms' spin on one Sn, it has 2 Sn at 2.04 to 2.29 Å. One pair of parabolas doesn't describe so long a move, so the phonons' energy, the Huang–Rhys factor and the barrier can't be trusted. The electron is taken from its band's edge, though by this method it first traps itself in this crystal, by 1.16 eV, which would lower the zero-phonon line by as much. In our tests in GaN, this method's emission peaks were 0.15 to 0.9 eV too low.", "F₂ is taken as no richer than at 1000 K and 1 bar, and all else is at 0 K. With the Fermi level less than 0.93 eV above the valence-band top, or less than 2.01 eV below the conduction-band bottom, its energy is below zero, so it would form until it had pushed the Fermi level back.", "Each charge's spin was chosen at a k-point that splits degenerate levels, and in PBEsol unless another came close there, so a higher one may be the true one. Only its likeliest places were calculated, so a lower one may have been missed. Only the nearest neighbours are listed, so longer bonds may be left out. HSE06 often makes so wide a gap too narrow, by a few tenths of an eV or, in the widest, by over 2 eV, so levels may lie further from one edge or both than is given, and one just inside the true gap may be missed. The edges' error also passes into the formation energies of charged states, and of those with a shallow or localised carrier.", "The remaining notes are on the crystal's structure and ground state.", "The crystal's relaxation moved far from the starting structure."]}, "run_times": {"this_property": ["Our DFT code, r²SCAN single point, 2 runs (76 atoms): 9 s (9 k-points) and 35 s (45 k-points) on 16 vCPUs (AMD EPYC).", "Our DFT code, r²SCAN single point with band energies, 4 runs (76 atoms): from 26 s (24 k-points, bands at 4 k-points) to 70 s (9 k-points, bands at 52 k-points) on 16 vCPUs (AMD EPYC), summing to 3.1 min.", "Our DFT code, HSE06 single point with band energies (76 atoms, 9 k-points, bands at 3 k-points): 11 min on 32 vCPUs (AMD EPYC).", "Our DFT code, r²SCAN DFPT Γ-point phonons, permittivity and Born charges with their ground state (76 atoms, 9 k-points, further k-points of its own for the field's response): 6.0 min on 16 vCPUs (AMD EPYC).", "pydefect, finite-size charge corrections, 13 runs: 2 to 3 s each on 4 vCPUs, summing to 28 s.", "Our DFT code, r²SCAN+rVV10 single point, 4 runs (1 k-point): from 59 s (152 atoms) to 6.6 min (153 atoms, spin-polarised) on 4 vCPUs (Intel Xeon), summing to 14 min.", "Our DFT code, r²SCAN+rVV10 single point with band energies (76 atoms, 24 k-points, bands at 4 k-points): 4.6 min on 4 vCPUs (Intel Xeon).", "Its runs, timed or not, include those on the perfect crystal, and any on an element, but not those behind its hull of competing phases."]}}